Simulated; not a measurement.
{"material": "amorphous SiO₂/largely crystalline HfO₂ with an oxide layer of 50% Be and 50% Nb, at 10.9×10¹⁴ cations/cm²", "family": "thinner and thicker dipole layers between amorphous silica and largely crystalline hafnia", "design": {"dopant": "Nb", "codopant": "Be", "share": 50, "cations": 12}, "added_cations_1e14_per_cm2": {"Be": 5.44, "Nb": 5.44}, "method": "Learned potentials made this structure. NEP89 quenched the two films, and PET-MAD relaxed them, and then, with every mass set to 25 u, melted the middle of the stack at 5000 K, held it at 3200 K for 4.5 ps, cooled it to 1400 K in 9 ps and then to 100 K, and relaxed it. r²SCAN at 500 eV (PAW, Γ point, dipole correction) then relaxed it for up to 12 steps, towards 0.12 eV/Å. Atoms tagged 0 stayed where the potentials put them, and those tagged 2 moved as one body. The undoped stacks' and crystalline oxides' values were calculated beforehand in the DFT code, with the same PAW files. A threshold shift is the vacuum step of a blank, which is the same stack with a layer of HfO₂, less this stack's. The blank's layer has as many cations as this one. What HSE06 adds to the blank is taken from a blank with eight. No cell was tested for whether bonds still join the silica to the hafnia.", "check_against_measurements": "At this dose the method failed its check. With La, Al and Y, mean shifts from the blank were 0.37 V off, where predicting no shift gives 0.29, though the three came out in the measured order. From the stack with no layer, which wasn't the check's zero, they were 0.20 V off. The measured values were interpolated or scaled from other doses, and the other elements and quantities are unchecked at this one. No measured shift was compared for Be. No measured shift was compared for Nb.", "limits": "There is no silicon channel, gate metal or fixed charge, and the layer was put at the interface by hand. The potentials have no explicit long-range electrostatics. PET-MAD's energies favour large dipoles more than r²SCAN's do, so it probably exaggerates differences between layers. The slab's free faces can set its gap. The melt's height is fixed by an assumed volume for each oxide, which the added thickness mostly repeats.", "note": "This is one small glass. Its step scatters from glass to glass by 0.6 to 1.2 V, depending on the layer, so only the mean of many is a prediction. A state's shares are as the DFT code divides it among the atoms, and another division would give other shares.", "zero_of_the_shifts": "The blank only adds HfO₂ to HfO₂, which should shift nothing, yet its vacuum step lies 0.41 ± 0.05 V from that of the stack with no layer, for an unknown cause. So the zero of these shifts is unsure by about that much, and those from the blank were mostly more negative than the measured ones. This layer's mean shift is negative from the blank and positive from the stack with no layer, so the calculation doesn't show which way it moves a threshold.", "threshold_shift_of_all_cells_V": {"mean": -0.128, "standard_error": 0.07, "cells": 126, "mean_from_the_stack_with_no_layer": 0.292}, "r2SCAN": {"vacuum_step_hafnia_less_silica_eV": -1.175, "slab_gap_eV": 3.607, "highest_filled_state_shares": {"O": 0.92, "Si": 0.08, "Hf": 0.0, "Nb": 0.0, "Be": 0.0}, "lowest_empty_state_shares": {"O": 0.32, "Si": 0.0, "Hf": 0.04, "Nb": 0.63, "Be": 0.01}, "threshold_shift_V": -0.629, "largest_force_left_eV_per_angstrom": 0.06, "dopants": {"Be": {"effective_coordination_number": 3.37, "oxygen_bond_angstrom": 1.609, "share_of_its_oxygens_on_Si": 0.26, "share_of_its_oxygens_on_Hf": 0.74}, "Nb": {"effective_coordination_number": 4.84, "oxygen_bond_angstrom": 1.925, "share_of_its_oxygens_on_Si": 0.25, "share_of_its_oxygens_on_Hf": 0.54}}, "Si_O_Si_bridges": 41, "oxygens_on_one_Si": 13, "O_O_bonds": 0}, "structure_from_the_learned_potentials": {"cell_angstrom": [10.5, 10.5, 30.0], "elements": "O O Si O O O O Si O O O Si O O O Si O Si Si O O O O O O O Si O Si Si O O O Si O O Si O Si O Si O O O O Si O O Si O Si O O O O Si O O Si O O Si Si O O Si Si O Si Si O O O O Hf O O O O O O O O O Hf Hf O Hf Hf O O Hf O Hf O O O Hf O Hf Hf O O O O O O Hf Hf O O O Hf Hf O O Hf O Hf O O Hf O O O Hf O O O O Hf Hf O Hf O O O Hf O O O O Hf Hf O O O Nb Nb O Nb O Be O Be Be O O Be O O O Nb O O O Be O O Nb O O O O O Nb Be", "tags": "100010011000011001001011001001101010111110011001111100111000010011110011221211122212221211122112112121212221221112121211222212211112221121112121111111111111111111111111111111111", "positions_angstrom": [[6.19, 9.055, 10.011], [10.329, 9.98, 5.495], [3.38, 1.358, 6.198], [6.757, 5.049, 8.392], [1.998, 6.951, 10.788], [6.169, 8.656, 5.695], [4.841, 9.188, 7.877], [6.357, 1.604, 12.612], [9.296, 0.116, 15.338], [3.032, 5.545, 5.27], [8.821, 7.913, 5.571], [7.364, 7.682, 6.238], [7.902, 3.769, 6.423], [5.101, 6.712, 9.045], [2.651, 2.233, 10.045], [0.332, 0.782, 6.313], [10.494, 8.426, 7.603], [4.006, 2.147, 9.214], [10.331, 9.633, 8.692], [9.469, 2.91, 8.419], [8.64, 4.326, 10.365], [4.723, 3.605, 9.019], [0.656, 1.445, 16.607], [4.944, 0.964, 9.808], [10.488, 4.592, 6.715], [1.016, 7.548, 5.304], [10.001, 3.735, 9.724], [3.54, 8.05, 5.932], [9.413, 3.357, 6.858], [6.794, 7.474, 14.938], [10.442, 6.286, 16.495], [0.295, 0.471, 7.917], [7.776, 1.015, 13.141], [10.304, 8.426, 5.973], [6.939, 8.278, 13.514], [1.853, 0.997, 5.878], [2.872, 8.095, 11.618], [9.63, 9.302, 13.022], [1.883, 2.879, 11.297], [6.763, 2.642, 11.441], [0.639, 9.221, 13.573], [9.912, 2.078, 5.991], [6.963, 6.157, 5.934], [6.073, 5.039, 10.853], [1.389, 5.726, 13.221], [3.625, 4.202, 6.036], [1.872, 6.428, 7.435], [1.797, 8.835, 12.556], [5.935, 8.132, 8.691], [3.77, 9.223, 10.907], [5.492, 5.082, 9.354], [3.64, 6.869, 12.46], [3.558, 1.579, 7.805], [3.666, 2.724, 5.346], [2.051, 1.973, 12.56], [5.123, 10.115, 10.681], [2.867, 2.063, 15.04], [4.324, 0.111, 5.731], [2.386, 6.914, 5.952], [5.187, 4.408, 6.403], [7.48, 7.823, 7.838], [2.406, 5.842, 11.967], [4.714, 9.126, 6.276], [2.556, 3.998, 7.259], [2.631, 4.351, 11.44], [8.182, 4.993, 14.261], [7.356, 4.157, 11.332], [0.298, 2.97, 10.899], [6.7, 4.818, 6.78], [1.29, 4.928, 7.671], [7.836, 4.677, 12.745], [9.93, 9.539, 10.144], [6.446, 5.744, 24.666], [1.196, 8.498, 22.905], [4.162, 6.164, 16.707], [1.187, 5.77, 22.714], [4.959, 4.348, 16.041], [0.474, 3.585, 14.983], [5.339, 7.609, 15.69], [4.699, 8.5, 22.894], [4.698, 0.525, 22.709], [6.446, 0.494, 24.661], [8.143, 10.26, 19.143], [2.943, 5.745, 24.66], [9.948, 9.618, 23.203], [8.194, 1.781, 24.298], [9.492, 5.52, 18.906], [8.194, 7.03, 24.296], [1.3, 0.651, 20.646], [1.263, 9.934, 19.066], [9.481, 5.991, 14.338], [4.696, 1.782, 24.292], [4.694, 3.248, 22.903], [4.731, 0.891, 20.552], [6.461, 1.865, 21.103], [9.945, 8.182, 24.73], [5.612, 0.241, 12.102], [6.46, 8.605, 19.647], [6.443, 8.185, 24.717], [2.759, 8.398, 19.359], [4.695, 7.035, 24.287], [10.166, 7.221, 21.005], [6.443, 2.935, 24.727], [2.552, 7.02, 20.793], [1.191, 3.246, 22.902], [9.942, 5.741, 24.666], [8.201, 8.495, 22.905], [9.984, 8.716, 19.463], [9.941, 4.364, 23.196], [9.942, 2.933, 24.723], [6.38, 4.585, 20.874], [8.057, 2.872, 19.557], [8.266, 1.076, 20.636], [2.942, 4.366, 23.196], [9.97, 9.963, 21.086], [2.949, 8.184, 24.717], [4.654, 9.702, 16.904], [9.949, 0.492, 24.675], [0.813, 9.963, 16.307], [2.733, 10.499, 16.641], [2.943, 2.934, 24.723], [2.948, 9.617, 23.192], [8.201, 0.519, 22.718], [4.696, 5.77, 22.71], [5.028, 2.683, 19.395], [1.194, 1.781, 24.295], [2.95, 0.493, 24.659], [6.965, 5.866, 14.864], [10.208, 1.892, 20.369], [6.327, 9.926, 21.089], [4.716, 5.946, 20.643], [6.445, 4.366, 23.197], [8.192, 3.241, 22.903], [1.192, 7.032, 24.294], [9.699, 4.498, 21.131], [6.708, 10.105, 15.36], [8.193, 5.769, 22.714], [8.019, 10.007, 17.002], [2.866, 1.846, 20.331], [8.227, 8.042, 15.644], [1.191, 0.523, 22.714], [0.938, 7.44, 18.694], [6.452, 9.617, 23.192], [8.44, 6.15, 20.652], [6.573, 7.031, 20.946], [5.52, 2.313, 13.821], [8.33, 3.562, 15.013], [4.622, 2.602, 15.51], [9.918, 3.66, 19.393], [2.956, 9.823, 21.052], [8.014, 9.849, 13.956], [8.259, 7.69, 19.263], [0.048, 6.34, 18.025], [3.058, 2.721, 17.447], [2.284, 1.657, 16.574], [2.012, 1.392, 13.897], [8.059, 1.533, 17.021], [3.324, 4.43, 20.978], [9.646, 7.264, 15.463], [9.833, 9.206, 17.444], [1.295, 3.759, 19.209], [4.678, 7.656, 19.554], [9.406, 2.366, 16.095], [0.476, 8.306, 14.958], [2.531, 5.63, 15.839], [1.224, 0.086, 14.287], [6.485, 3.16, 20.159], [9.746, 3.505, 17.44], [4.541, 10.163, 18.902], [0.853, 5.318, 14.997], [3.433, 8.027, 17.372], [0.661, 4.763, 9.156], [4.103, 5.262, 18.591], [6.412, 8.947, 17.637], [5.17, 1.223, 16.543], [3.271, 3.507, 19.163], [1.144, 6.732, 21.398]]}, "structure_after_r2SCAN": {"cell_angstrom": [10.5, 10.5, 30.0], "elements": "O O Si O O O O Si O O O Si O O O Si O Si Si O O O O O O O Si O Si Si O O O Si O O Si O Si O Si O O O O Si O O Si O Si O O O O Si O O Si O O Si Si O O Si Si O Si Si O O O O Hf O O O O O O O O O Hf Hf O Hf Hf O O Hf O Hf O O O Hf O Hf Hf O O O O O O Hf Hf O O O Hf Hf O O Hf O Hf O O Hf O O O Hf O O O O Hf Hf O Hf O O O Hf O O O O Hf Hf O O O Nb Nb O Nb O Be O Be Be O O Be O O O Nb O O O Be O O Nb O O O O O Nb Be", "tags": "100010011000011001001011001001101010111110011001111100111000010011110011221211122212221211122112112121212221221112121211222212211112221121112121111111111111111111111111111111111", "positions_angstrom": [[6.24, 9.059, 10.012], [10.329, 9.98, 5.495], [3.38, 1.358, 6.198], [6.757, 5.049, 8.392], [1.954, 7.045, 10.904], [6.169, 8.656, 5.695], [4.841, 9.188, 7.877], [6.445, 1.565, 12.739], [9.559, 0.128, 15.538], [3.032, 5.545, 5.27], [8.821, 7.913, 5.571], [7.364, 7.682, 6.238], [7.902, 3.769, 6.423], [5.137, 6.701, 9.114], [2.83, 2.134, 10.226], [0.332, 0.782, 6.313], [10.494, 8.426, 7.603], [4.071, 2.118, 9.22], [10.331, 9.633, 8.692], [9.469, 2.91, 8.419], [8.73, 4.27, 10.451], [4.723, 3.605, 9.019], [0.96, 1.472, 16.807], [5.091, 0.961, 9.726], [10.488, 4.592, 6.715], [1.016, 7.548, 5.304], [10.057, 3.692, 9.736], [3.54, 8.05, 5.932], [9.413, 3.357, 6.858], [7.124, 7.443, 15.194], [10.752, 6.363, 16.692], [0.295, 0.471, 7.917], [7.834, 0.91, 13.264], [10.304, 8.426, 5.973], [7.21, 8.286, 13.787], [1.853, 0.997, 5.878], [2.963, 8.149, 11.63], [9.864, 9.379, 13.192], [1.98, 2.91, 11.359], [6.884, 2.654, 11.633], [0.878, 9.301, 13.719], [9.912, 2.078, 5.991], [6.963, 6.157, 5.934], [6.182, 4.993, 10.894], [1.692, 5.715, 13.369], [3.625, 4.202, 6.036], [1.872, 6.428, 7.435], [2.034, 8.916, 12.697], [5.943, 8.129, 8.707], [3.82, 9.278, 10.864], [5.542, 5.059, 9.412], [3.802, 6.891, 12.338], [3.558, 1.579, 7.805], [3.666, 2.724, 5.346], [2.11, 2.219, 12.765], [5.197, 10.15, 10.669], [3.112, 2.089, 15.255], [4.324, 0.111, 5.731], [2.386, 6.914, 5.952], [5.187, 4.408, 6.403], [7.48, 7.823, 7.838], [2.503, 5.891, 11.98], [4.714, 9.126, 6.276], [2.556, 3.998, 7.259], [2.651, 4.429, 11.34], [8.484, 4.993, 14.373], [7.473, 4.162, 11.463], [0.418, 2.901, 10.853], [6.7, 4.818, 6.78], [1.29, 4.928, 7.671], [8.014, 4.726, 12.859], [9.946, 9.533, 10.147], [6.855, 5.841, 24.965], [1.605, 8.595, 23.204], [4.482, 6.198, 16.97], [1.596, 5.867, 23.013], [5.226, 4.37, 16.248], [0.839, 3.686, 15.284], [5.699, 7.576, 15.978], [5.109, 8.597, 23.193], [5.107, 0.622, 23.008], [6.855, 0.591, 24.96], [8.54, 10.333, 19.41], [3.352, 5.842, 24.959], [10.358, 9.715, 23.502], [8.603, 1.878, 24.597], [9.888, 5.597, 19.17], [8.604, 7.127, 24.595], [1.695, 0.742, 20.957], [1.653, 9.994, 19.414], [9.778, 6.001, 14.501], [5.105, 1.88, 24.591], [5.104, 3.345, 23.202], [5.121, 0.953, 20.841], [6.858, 1.93, 21.389], [10.355, 8.28, 25.029], [5.636, 0.294, 12.102], [6.852, 8.66, 19.938], [6.853, 8.282, 25.016], [3.142, 8.467, 19.639], [5.104, 7.132, 24.586], [10.576, 7.318, 21.288], [6.852, 3.032, 25.026], [2.921, 7.099, 21.065], [1.601, 3.342, 23.202], [10.352, 5.838, 24.965], [8.611, 8.592, 23.204], [10.378, 8.815, 19.731], [10.35, 4.462, 23.495], [10.351, 3.03, 25.022], [6.758, 4.638, 21.174], [8.452, 2.943, 19.854], [8.662, 1.133, 20.924], [3.351, 4.463, 23.495], [10.348, 10.051, 21.381], [3.358, 8.281, 25.016], [5.023, 9.767, 17.182], [10.358, 0.589, 24.974], [1.136, 9.992, 16.453], [3.038, 10.503, 16.857], [3.352, 3.031, 25.022], [3.358, 9.714, 23.491], [8.61, 0.616, 23.017], [5.106, 5.867, 23.009], [5.411, 2.736, 19.672], [1.603, 1.878, 24.594], [3.359, 0.59, 24.958], [7.289, 5.843, 15.056], [10.598, 1.966, 20.65], [6.736, 9.992, 21.373], [5.116, 6.002, 20.933], [6.855, 4.463, 23.496], [8.601, 3.338, 23.202], [1.602, 7.129, 24.593], [10.107, 4.587, 21.412], [6.996, 10.125, 15.657], [8.602, 5.866, 23.013], [8.369, 10.073, 17.264], [3.261, 1.928, 20.642], [8.54, 8.032, 15.886], [1.6, 0.62, 23.013], [1.295, 7.515, 18.916], [6.861, 9.714, 23.491], [8.861, 6.248, 20.943], [6.988, 7.095, 21.236], [5.657, 2.262, 13.985], [8.704, 3.565, 15.122], [4.871, 2.63, 15.72], [10.288, 3.739, 19.67], [3.376, 9.919, 21.356], [8.262, 9.863, 14.2], [8.664, 7.769, 19.539], [0.389, 6.436, 18.235], [3.373, 2.727, 17.716], [2.59, 1.675, 16.809], [2.204, 1.537, 14.074], [8.424, 1.596, 17.275], [3.72, 4.501, 21.25], [9.935, 7.281, 15.644], [10.212, 9.299, 17.683], [1.67, 3.784, 19.495], [5.068, 7.722, 19.871], [9.751, 2.456, 16.344], [0.76, 8.35, 15.091], [2.848, 5.773, 16.04], [1.473, 0.169, 14.429], [6.867, 3.219, 20.456], [10.083, 3.584, 17.691], [4.901, 10.244, 19.17], [1.187, 5.415, 15.183], [3.834, 8.069, 17.678], [0.673, 4.756, 9.155], [4.474, 5.3, 18.851], [6.773, 9.01, 17.929], [5.464, 1.287, 16.769], [3.649, 3.551, 19.427], [1.535, 6.803, 21.689]]}, "run_times": ["melt and quench of 2 cells with the learned potential PET-MAD, 64 runs (177 atoms): 2,100 to 5,420 s each on 4 vCPUs (AMD EPYC, Intel Xeon).", "r²SCAN relaxation, 127 runs (177 atoms): 115 to 738 s each on 16 vCPUs (AMD EPYC, Intel Xeon).", "HSE06 single point, 4 runs (177 atoms): 435 to 541 s each on 16 vCPUs (AMD EPYC)."]}